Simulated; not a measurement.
{"material": "amorphous SiO₂/largely crystalline HfO₂ with an oxide layer of Lu", "family": "dipole layers between amorphous silica and largely crystalline hafnia", "design": {"dopant": "Lu", "codopant": null, "share": 50}, "added_cations_1e14_per_cm2": {"Lu": 7.26}, "method": "Learned potentials made this structure. NEP89 quenched the two films, and PET-MAD relaxed them, and then, with every mass set to 25 u, melted the middle of the stack at 5000 K, held it at 3200 K for 4.5 ps, cooled it to 1400 K in 9 ps and then to 100 K, and relaxed it. r²SCAN at 500 eV (PAW, Γ point, dipole correction) then relaxed it for up to 12 steps, towards 0.12 eV/Å. Atoms tagged 0 stayed where the potentials put them, and those tagged 2 moved as one body. The undoped stacks' and crystalline oxides' values were calculated beforehand in the DFT code, with the same PAW files. A threshold shift is the vacuum step of a blank, which is the same stack with a layer of HfO₂, less this stack's.", "check_against_measurements": "This method missed its check: for six elements, differences between mean shifts were 0.32 V off, where 0.25 was allowed and predicting no change gives 0.44. That supports a large change's direction, and not its size. The other quantities are unchecked. No measured shift was compared for Lu.", "limits": "There is no silicon channel, gate metal or fixed charge, and the layer was put at the interface by hand. The potentials have no explicit long-range electrostatics. PET-MAD's energies favour large dipoles more than r²SCAN's do, so it probably exaggerates differences between layers. The slab's free faces can set its gap. The melt's height is fixed by an assumed volume for each oxide, which the added thickness mostly repeats.", "note": "This is one small glass. Its step scatters from glass to glass by 0.6 to 1.2 V, depending on the layer, so only the mean of many is a prediction. A state's shares are as the DFT code divides it among the atoms, and another division would give other shares.", "zero_of_the_shifts": "The blank only adds HfO₂ to HfO₂, which should shift nothing, yet its vacuum step lies 0.26 ± 0.05 V from that of the stack with no layer, for an unknown cause. So the zero of these shifts is unsure by about that much, and those from the blank were mostly more negative than the measured ones. This layer's mean shift is negative from the blank and positive from the stack with no layer, so the calculation doesn't show which way it moves a threshold.", "threshold_shift_of_all_cells_V": {"mean": -0.252, "standard_error": 0.076, "cells": 128, "mean_from_the_stack_with_no_layer": 0.013}, "r2SCAN": {"vacuum_step_hafnia_less_silica_eV": -1.065, "slab_gap_eV": 4.115, "highest_filled_state_shares": {"O": 0.89, "Si": 0.02, "Hf": 0.0, "Lu": 0.08}, "lowest_empty_state_shares": {"O": 0.55, "Si": 0.04, "Hf": 0.04, "Lu": 0.38}, "threshold_shift_V": -0.523, "largest_force_left_eV_per_angstrom": 0.768, "dopants": {"Lu": {"effective_coordination_number": 4.88, "oxygen_bond_angstrom": 2.184, "share_of_its_oxygens_on_Si": 0.65, "share_of_its_oxygens_on_Hf": 0.27}}, "Si_O_Si_bridges": 41, "oxygens_on_one_Si": 15, "O_O_bonds": 0}, "structure_from_the_learned_potentials": {"cell_angstrom": [10.5, 10.5, 29.0], "elements": "O Si O O Si O O O O O O O Si Si O O Si Si O O Si O O O O O O Si Si O Si Si O Si Si Si O Si O O O Si Si O O O O O Si Si O O Si Si O O O O O O Si O O O O Si O O O O Si O O O O Hf O O Hf O O O O O O O Hf O O O O O O Hf O O O O Hf O O O Hf Hf O O Hf Hf O O O O O O O O Hf O Hf O Hf Hf O Hf O Hf O Hf O Hf Hf O Hf O O Hf O Hf Hf O O Hf O Hf O Lu O O O O Lu O Lu Lu Lu O Lu Lu O O Lu O O O", "tags": "11101010001001110000010010011111101100010101111100010010000101001011001012222211221111222121212211221211112221111112122212222121211121212221121111111111111111111111", "positions_angstrom": [[10.371, 4.402, 16.374], [10.3, 9.137, 11.176], [9.621, 2.098, 11.495], [10.174, 3.996, 5.195], [6.671, 0.498, 14.092], [6.128, 1.006, 5.672], [5.474, 1.753, 9.946], [4.032, 7.667, 8.296], [0.287, 7.834, 7.51], [8.171, 8.088, 7.86], [3.074, 8.515, 10.598], [9.475, 1.37, 5.586], [5.433, 10.312, 6.567], [3.614, 4.724, 9.446], [9.819, 8.368, 9.835], [9.084, 10.052, 11.68], [9.619, 8.668, 8.26], [2.504, 10.096, 6.828], [2.319, 4.42, 5.573], [2.261, 8.677, 6.026], [0.765, 8.012, 5.966], [7.177, 6.911, 10.004], [1.303, 0.606, 6.455], [10.314, 9.224, 5.355], [7.757, 10.274, 15.096], [5.412, 8.695, 6.249], [7.575, 3.194, 5.496], [0.763, 5.434, 15.592], [2.461, 9.906, 10.006], [3.412, 3.407, 10.377], [6.411, 6.535, 11.398], [8.451, 0.996, 11.389], [10.213, 4.069, 9.776], [4.936, 7.294, 6.992], [4.151, 1.99, 10.812], [10.028, 3.686, 11.367], [6.409, 2.52, 7.799], [6.594, 1.3, 8.86], [6.242, 6.45, 7.439], [2.714, 5.956, 10.182], [8.523, 5.543, 8.418], [8.97, 9.961, 16.154], [10.264, 0.127, 6.239], [7.868, 1.06, 9.841], [0.855, 4.178, 12.144], [1.013, 10.079, 10.69], [4.906, 5.677, 9.506], [5.931, 5.067, 11.792], [9.132, 2.937, 5.903], [0.816, 5.0, 5.827], [6.099, 10.469, 8.05], [9.806, 8.619, 15.753], [6.217, 2.586, 6.174], [9.75, 4.507, 8.292], [8.738, 4.456, 11.994], [9.269, 3.171, 7.507], [0.504, 5.069, 7.425], [4.152, 6.164, 6.115], [0.719, 6.55, 5.262], [3.258, 0.658, 10.618], [3.755, 4.588, 6.346], [9.909, 0.721, 16.372], [2.544, 9.824, 8.42], [3.454, 4.271, 7.909], [0.137, 8.099, 12.372], [7.463, 6.754, 8.432], [4.497, 2.182, 12.34], [7.318, 1.12, 12.594], [3.888, 0.28, 6.426], [4.923, 3.544, 5.847], [3.966, 7.113, 9.888], [9.679, 10.195, 7.702], [1.387, 0.745, 19.885], [2.766, 2.489, 21.785], [0.04, 2.481, 21.98], [4.17, 7.731, 22.276], [2.798, 0.732, 23.736], [8.05, 0.733, 23.737], [10.295, 7.835, 18.024], [6.678, 4.272, 19.975], [0.034, 5.978, 21.985], [8.044, 4.232, 23.751], [3.852, 0.735, 20.086], [5.028, 7.471, 11.209], [1.367, 4.429, 19.528], [6.645, 7.732, 19.984], [9.417, 4.228, 22.276], [2.794, 4.23, 23.746], [0.359, 0.726, 23.795], [0.88, 9.567, 18.106], [2.757, 5.975, 21.788], [6.366, 6.019, 18.229], [8.007, 5.975, 21.79], [7.677, 2.476, 19.737], [8.016, 2.491, 21.79], [0.04, 9.476, 21.977], [3.194, 6.85, 13.58], [3.869, 7.734, 20.11], [1.507, 2.48, 23.368], [8.046, 7.729, 23.741], [1.342, 7.51, 19.374], [5.605, 7.735, 23.805], [10.219, 4.071, 18.329], [10.367, 0.852, 18.378], [6.248, 2.465, 18.257], [2.16, 4.761, 15.073], [4.17, 4.232, 22.275], [6.758, 2.484, 23.373], [5.286, 9.48, 21.984], [6.616, 0.71, 20.0], [5.216, 4.337, 16.494], [8.726, 9.458, 17.785], [9.199, 7.901, 19.943], [3.886, 4.227, 20.149], [9.159, 4.246, 20.148], [0.355, 7.729, 23.8], [7.833, 6.022, 19.67], [5.61, 0.732, 23.798], [9.422, 7.727, 22.273], [5.603, 4.232, 23.804], [7.683, 9.471, 19.67], [4.176, 0.734, 22.272], [2.794, 7.728, 23.743], [6.754, 5.981, 23.376], [5.291, 2.484, 21.983], [5.13, 0.758, 18.504], [5.283, 5.983, 21.989], [5.175, 7.688, 18.439], [2.764, 9.479, 21.787], [2.608, 5.985, 19.715], [2.364, 9.461, 19.598], [4.934, 7.643, 16.33], [1.506, 9.476, 23.368], [1.149, 6.82, 16.462], [8.016, 9.479, 21.788], [2.465, 2.507, 19.602], [0.352, 4.227, 23.802], [9.427, 0.728, 22.27], [6.756, 9.48, 23.37], [6.157, 9.476, 18.226], [1.034, 2.454, 18.111], [1.502, 5.976, 23.372], [3.75, 5.934, 18.076], [5.224, 4.252, 18.515], [3.622, 9.419, 18.056], [0.952, 8.126, 14.504], [9.319, 6.013, 18.203], [9.149, 0.641, 20.06], [6.219, 1.974, 14.623], [3.755, 2.581, 18.074], [4.023, 5.848, 15.67], [7.37, 7.116, 12.566], [9.267, 6.346, 12.643], [4.454, 2.647, 15.686], [2.757, 4.857, 12.863], [0.021, 6.12, 14.299], [6.105, 3.372, 12.92], [3.964, 8.674, 12.774], [2.642, 9.384, 14.341], [4.84, 0.758, 16.48], [4.115, 9.482, 15.871], [5.453, 9.914, 13.862], [4.447, 4.195, 14.044], [8.978, 2.496, 18.226]]}, "structure_after_r2SCAN": {"cell_angstrom": [10.5, 10.5, 29.0], "elements": "O Si O O Si O O O O O O O Si Si O O Si Si O O Si O O O O O O Si Si O Si Si O Si Si Si O Si O O O Si Si O O O O O Si Si O O Si Si O O O O O O Si O O O O Si O O O O Si O O O O Hf O O Hf O O O O O O O Hf O O O O O O Hf O O O O Hf O O O Hf Hf O O Hf Hf O O O O O O O O Hf O Hf O Hf Hf O Hf O Hf O Hf O Hf Hf O Hf O O Hf O Hf Hf O O Hf O Hf O Lu O O O O Lu O Lu Lu Lu O Lu Lu O O Lu O O O", "tags": "11101010001001110000010010011111101100010101111100010010000101001011001012222211221111222121212211221211112221111112122212222121211121212221121111111111111111111111", "positions_angstrom": [[10.446, 4.771, 15.88], [10.271, 9.287, 11.151], [9.419, 2.487, 11.51], [10.174, 3.996, 5.195], [6.706, 0.799, 13.874], [6.128, 1.006, 5.672], [5.543, 1.672, 10.036], [4.032, 7.667, 8.296], [0.287, 7.834, 7.51], [8.171, 8.088, 7.86], [2.984, 8.344, 10.522], [9.475, 1.37, 5.586], [5.433, 10.312, 6.567], [3.622, 4.579, 9.46], [9.799, 8.488, 9.844], [9.174, 10.338, 11.648], [9.619, 8.668, 8.26], [2.504, 10.096, 6.828], [2.319, 4.42, 5.573], [2.261, 8.677, 6.026], [0.765, 8.012, 5.966], [7.144, 7.129, 9.948], [1.303, 0.606, 6.455], [10.314, 9.224, 5.355], [7.841, 10.563, 14.785], [5.412, 8.695, 6.249], [7.575, 3.194, 5.496], [1.136, 5.671, 15.364], [2.473, 9.788, 9.99], [3.433, 3.149, 10.184], [6.5, 6.599, 11.334], [8.466, 1.231, 11.269], [10.334, 4.148, 9.736], [4.936, 7.294, 6.992], [4.154, 1.835, 10.835], [10.226, 3.932, 11.352], [6.409, 2.52, 7.799], [6.594, 1.3, 8.86], [6.242, 6.45, 7.439], [2.749, 5.794, 10.285], [8.523, 5.543, 8.418], [9.136, 10.138, 15.677], [10.264, 0.127, 6.239], [7.955, 1.143, 9.71], [1.195, 3.851, 12.022], [1.079, 10.126, 10.699], [4.893, 5.573, 9.49], [6.504, 5.032, 11.476], [9.132, 2.937, 5.903], [0.816, 5.0, 5.827], [6.099, 10.469, 8.05], [9.8, 8.706, 15.204], [6.217, 2.586, 6.174], [9.75, 4.507, 8.292], [9.31, 5.107, 12.005], [9.269, 3.171, 7.507], [0.504, 5.069, 7.425], [4.152, 6.164, 6.115], [0.719, 6.55, 5.262], [3.494, 0.324, 10.731], [3.755, 4.588, 6.346], [10.173, 0.844, 15.82], [2.544, 9.824, 8.42], [3.454, 4.271, 7.909], [0.03, 8.261, 12.369], [7.463, 6.754, 8.432], [4.388, 2.125, 12.361], [7.242, 1.318, 12.356], [3.888, 0.28, 6.426], [4.923, 3.544, 5.847], [3.964, 7.001, 9.864], [9.679, 10.195, 7.702], [1.528, 1.091, 19.337], [2.895, 2.859, 21.279], [0.169, 2.85, 21.474], [4.299, 8.1, 21.769], [2.927, 1.102, 23.23], [8.179, 1.102, 23.231], [10.438, 8.118, 17.666], [6.82, 4.628, 19.465], [0.163, 6.347, 21.478], [8.173, 4.601, 23.245], [3.986, 1.156, 19.581], [4.986, 7.344, 11.186], [1.505, 4.799, 18.983], [6.794, 8.116, 19.472], [9.546, 4.597, 21.77], [2.923, 4.599, 23.24], [0.488, 1.095, 23.289], [1.041, 9.846, 17.614], [2.887, 6.344, 21.282], [6.523, 6.39, 17.719], [8.136, 6.345, 21.284], [7.824, 2.819, 19.23], [8.146, 2.861, 21.284], [0.17, 9.845, 21.47], [3.244, 7.294, 13.503], [4.017, 8.071, 19.63], [1.637, 2.85, 22.862], [8.176, 8.098, 23.235], [1.476, 7.856, 19.005], [5.735, 8.105, 23.299], [10.333, 4.385, 17.846], [10.528, 1.162, 17.833], [6.374, 2.81, 17.789], [2.551, 4.892, 15.175], [4.299, 4.601, 21.769], [6.888, 2.853, 22.866], [5.416, 9.85, 21.478], [6.756, 1.074, 19.547], [5.437, 4.619, 15.959], [8.912, 9.727, 17.317], [9.34, 8.235, 19.492], [4.032, 4.617, 19.653], [9.293, 4.564, 19.64], [0.485, 8.098, 23.294], [7.949, 6.372, 19.175], [5.739, 1.101, 23.292], [9.551, 8.096, 21.766], [5.732, 4.601, 23.298], [7.826, 9.86, 19.176], [4.305, 1.103, 21.766], [2.924, 8.098, 23.237], [6.883, 6.35, 22.87], [5.42, 2.854, 21.476], [5.263, 1.137, 18.041], [5.412, 6.353, 21.483], [5.338, 8.082, 17.965], [2.894, 9.848, 21.281], [2.784, 6.331, 19.206], [2.486, 9.784, 19.126], [5.172, 8.072, 15.892], [1.636, 9.845, 22.862], [1.306, 7.11, 16.187], [8.146, 9.848, 21.282], [2.584, 2.887, 19.1], [0.482, 4.597, 23.296], [9.556, 1.097, 21.764], [6.886, 9.85, 22.864], [6.317, 9.905, 17.715], [1.162, 2.794, 17.584], [1.632, 6.345, 22.866], [3.944, 6.322, 17.561], [5.384, 4.625, 17.995], [3.785, 9.719, 17.64], [1.273, 8.383, 14.219], [9.426, 6.331, 17.733], [9.302, 0.982, 19.535], [6.243, 2.259, 14.414], [3.855, 3.08, 17.585], [4.361, 6.261, 15.224], [7.18, 7.33, 12.609], [9.124, 6.752, 13.195], [4.202, 3.1, 15.298], [2.551, 5.279, 12.688], [0.804, 6.211, 13.839], [6.005, 3.464, 12.649], [4.124, 9.0, 12.485], [2.737, 9.81, 13.932], [4.666, 1.207, 16.079], [4.182, 9.86, 15.47], [5.534, 10.178, 13.656], [4.429, 4.598, 13.487], [9.113, 2.796, 17.686]]}, "run_times": ["melt and quench of 2 cells with the learned potential PET-MAD, 64 runs (164 atoms): 2,737 to 4,659 s each on 4 vCPUs (AMD EPYC, Intel Xeon).", "r²SCAN relaxation, 128 runs (164 atoms): 130 to 1,307 s each on 16 vCPUs (AMD EPYC, Intel Xeon).", "HSE06 single point, 4 runs (164 atoms): 473 to 563 s each on 16 vCPUs (AMD EPYC)."]}